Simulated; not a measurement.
{"formula": "La3Ir2Ga3", "space_group": "C2/m", "property": "Mössbauer parameters", "of": {"nucleus": "193Ir"}, "method": {"name": "r²SCAN", "program": "dft", "known_error": "These runs use's own PAW data, which differ from the ground state's."}, "notes": ["Spin–orbit coupling is left out, which can move the gradients at and beside Ir. In our tests it moved some heavy elements' by next to nothing, and Bi's in Bi₂Se₃ by over half."], "structure": {"cell": {"a": 16.337, "b": 4.509, "c": 5.317, "beta": 101.31}, "sites": [["La", "2a", 0, 0, 0], ["La", "4i", 0.1607, 0, 0.5727], ["Ir", "4i", 0.209, 0, 0.0969], ["Ga", "2d", 0, 0.5, 0.5], ["Ga", "4i", 0.3563, 0, 0.9411]], "relaxed_in": "r²SCAN", "starting_structure": "a calculated one from the Alexandria database"}, "values": {"sites": {"Ir": {"isomer_shift_mm_per_s": 1.18, "quadrupole_splitting_mm_per_s": 8.29, "Vzz_1e21_V_per_m2": 51.9, "asymmetry": 0.46, "Vzz_axis": "towards a neighbouring La"}}}, "ground_state": {"method": "r²SCAN", "program": "dft", "energy_above_hull_meV_per_atom": 73, "magnetic_order": "none"}, "notes_on_the_results": {"notes": ["The parameters are for atoms at rest. Velocities are for the γ ray of 73 keV. The splitting has the sign of eQVzz, for the ground level's tabulated quadrupole moment Q of +751 mb (Stone, IAEA, INDC(NDS)-0833, 2021).", "By Löwdin's projections in the DFT code, Ir's d orbitals hold 8.06 electrons, and dxy + dx²−y² − (dxz + dyz)/2 − dz² is −0.05, with z along the axis of Vzz. These counts move charge from anions to cations, so they compare only between sites with like neighbours, and to about 0.03 electron. A positive imbalance makes Vzz more positive, but uneven p orbitals, which aren't counted, often outweigh it.", "The isomer shift is against Ir metal, from the density at the nucleus by a straight line that is fitted to the measured shifts of 7 sites. So few sites make the known error itself unsure, and five of them are complex ions, which we calculated in salts of our own choice.", "The remaining notes are on the crystal's structure and ground state.", "Another structure of this formula, one from Alexandria in space group Cmcm, lies 38 meV per atom below the crystal."]}, "run_times": {"this_property": ["r²SCAN single point with electric field gradients (8 atoms, 2,304 k-points): 32 s on 16 vCPUs (Intel Xeon).", "r²SCAN single point with electric field gradients on a coarser k-mesh as a check (8 atoms, 972 k-points): 2.4 min on 4 vCPUs (Intel Xeon).", "r²SCAN single point (8 atoms, 540 k-points): 17 s on 16 vCPUs (Intel Xeon).", "Together these used 23 vCPU-minutes."]}}